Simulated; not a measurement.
{"formula": "FeNi3Pt", "space_group": "P-1", "property": "orbital make-up of the electronic states", "method": {"name": "r²SCAN, with Löwdin's projections of the states", "program": "our DFT code", "known_error": "In our tests on 61 crystals, our DFT code and VASP agreed within 0.05 eV on a centre and 1 point on a share nine times in ten, but another choice of orbitals often changes a share by 10 to 60% of itself, and typically moves a centre by 0.1 eV, or by 0.3 for an early metal's d and 0.7 for a metal's p."}, "notes": ["Our DFT code projects the states on free atoms' orbitals, made orthogonal by Löwdin's method, and our own script averages over energy, so counts and shares are approximate.", "A shell's centre is the mean energy of the middle 80% of its filled states, over all its element's atoms, and its marks are the means around their 10% and 90% points. Its count includes its share of the bonds, so a formally empty shell has one too.", "Energies are from the Fermi level, and states are counted down to −12 eV. A shell may have gaps between its marks, so its centre is a mean and needn't be a level. Weight in a distant band can pull a mark far out, and the centre too.", "Densities of states are of both spins, and are converged to about 5%, except beside narrow peaks and in dips. Those at the Fermi level are averaged over about 0.1 eV, so beside a steep edge they take in its tail.", "The rest of the states lies in shells that aren't named, such as most elements' outer s, or in no orbital, as between the atoms. Most metals' empty p shells aren't projected on, so their neighbours' counts and shares take in part of that weight.", "These states are calculated without spin–orbit coupling, which would split Pt 5d.", "The remaining notes are on the crystal's structure and ground state.", "r²SCAN puts the magnetic metals Cr, Fe and Co too low in energy beside many of their compounds, so one that has been made can seem unstable, most of all where that element is among its competing phases.", "r²SCAN can give a metal moments that are too large, or that the real one lacks, and can choose the wrong order."], "values": {"filled_shells": {"Fe 3d": {"electrons_per_atom": 6.6, "centre_eV": -3.5, "lower_mark_eV": -5.5, "upper_mark_eV": -1.2}, "Ni 3d": {"electrons_per_atom": 8.8, "centre_eV": -2.2, "lower_mark_eV": -4.4, "upper_mark_eV": -0.8}, "Pt 5d": {"electrons_per_atom": 9.0, "centre_eV": -4.11, "lower_mark_eV": -6.0, "upper_mark_eV": -1.2}}, "states_at_the_fermi_level_per_eV_per_atom": 0.83, "mean_states_per_eV_per_atom_in_ranges_from_the_fermi_level": {"−1.5 to 0 eV": 1.47, "−0.3 to 0 eV": 0.77, "0 to 0.3 eV": 0.89, "0 to 1.5 eV": 0.81}, "shares_at_the_fermi_level_percent": {"Ni 3d": 64, "Fe 3d": 13, "Pt 5d": 11, "the rest": 12}, "states_at_the_fermi_level_per_eV_per_atom_of_its_element": {"Fe 3d": 0.56, "Ni 3d": 0.88, "Pt 5d": 0.47}}, "structure": {"cell": {"a": 4.435, "b": 4.442, "c": 6.777, "alpha": 70.75, "beta": 71.01, "gamma": 80.65}, "sites": [["Fe", "2i", 0.1733, 0.2367, 0.4447], ["Ni", "2i", 0.254, 0.757, 0.7444], ["Ni", "2i", 0.3579, 0.2447, 0.0504], ["Ni", "2i", 0.4453, 0.7483, 0.3573], ["Pt", "2i", 0.0478, 0.7346, 0.1591]], "relaxed_in": "r²SCAN", "starting_structure": "a calculated one from the Alexandria database"}, "ground_state": {"method": "r²SCAN", "program": "our DFT code", "energy_above_hull_meV_per_atom": 66, "magnetic_order": "ferromagnetic"}, "notes_on_the_results": {"notes": ["Within 1.5 eV of the Fermi level the density of states, per eV and atom and averaged over about 0.1 eV, is highest (2.52) at the lower end of that range. Within 1.5 eV of the Fermi level it is lowest (0.65) at the upper end of that range."]}, "run_times": {"this_property": ["Our DFT code, r²SCAN single point with density of states (10 atoms, 486 k-points, 2,816-point k-mesh for the density of states, spin-polarised): 7.0 min on 16 vCPUs (Intel Xeon)."]}}